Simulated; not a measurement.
{"material": "amorphous Si oxynitride with 87% N", "nominal_atomic_percent": {"N": 50.66, "O": 7.57, "Si": 41.78}, "how_its_cells_were_made": "The learned potential PET-MAD-S 1.6 cooled 6 melts of about 101 atoms (starting temperature 3700 to 4200 K) at 82 to 92 K/ps, with its pressure corrected to DFT's, to 45% of their starting temperature, and then to 300 K in a few ps. VASP, in r²SCAN+rVV10 without spin, then relaxed each glass's atoms and volume at 0 K. Springs kept the hot anions from pairing. So fast a quench leaves more disorder than a real glass has, and the composition may really crystallise or unmix.", "cell": "Number 6 of 6. One cell's values scatter about the glass's.", "atoms_in_the_cell": {"N": 52, "O": 8, "Si": 43}, "structure": {"method": "A learned potential's quench, last relaxed in r²SCAN+rVV10 by our DFT code.", "cubic_cell_side_angstrom": 10.341, "positions_angstrom": {"N": [[8.08, 2.45, 0.14], [7.57, 9.91, 8.79], [10.18, 0.27, 2.99], [2.34, 6.5, 2.8], [6.44, 7.88, 7.43], [2.99, 2.39, 0.54], [3.96, 7.36, 0.62], [1.22, 0.67, 0.66], [3.35, 5.3, 5.64], [2.23, 1.22, 8.4], [7.74, 9.39, 3.6], [5.89, 5.58, 6.63], [6.44, 6.32, 9.67], [2.7, 9.02, 7.04], [1.51, 5.96, 0.06], [8.92, 9.77, 0.69], [0.48, 3.31, 9.89], [4.81, 9.26, 9.41], [10.04, 3.24, 2.13], [10.11, 7.49, 4.11], [5.85, 3.04, 2.19], [6.14, 5.8, 2.09], [0.71, 8.29, 1.5], [1.89, 8.53, 9.4], [7.92, 1.72, 3.21], [6.06, 1.03, 0.14], [9.63, 2.82, 7.18], [6.2, 1.49, 4.78], [10.08, 2.65, 4.5], [4.43, 7.85, 5.56], [8.35, 0.62, 6.0], [8.48, 4.92, 3.58], [5.29, 10.33, 6.97], [10.23, 9.95, 8.25], [5.92, 4.3, 4.38], [1.48, 6.77, 6.18], [2.98, 3.89, 8.8], [4.07, 4.96, 0.96], [0.77, 5.05, 7.76], [1.07, 4.85, 4.44], [8.24, 7.41, 2.21], [9.37, 7.47, 9.55], [3.96, 10.34, 1.8], [1.84, 3.13, 6.33], [3.96, 0.27, 4.96], [0.69, 0.52, 5.76], [8.65, 5.12, 0.74], [9.14, 5.63, 6.08], [2.31, 1.24, 3.27], [2.05, 9.11, 3.81], [4.47, 2.79, 6.6], [3.92, 6.84, 8.19]], "O": [[7.14, 2.02, 8.01], [8.45, 4.94, 8.54], [7.6, 3.5, 5.88], [6.26, 8.97, 1.3], [7.25, 6.98, 4.82], [3.62, 4.22, 3.28], [9.41, 8.44, 6.28], [5.52, 3.47, 9.93]], "Si": [[6.6, 2.71, 3.69], [9.58, 1.88, 3.06], [0.13, 9.94, 1.43], [5.64, 6.5, 8.14], [4.85, 4.37, 5.85], [1.43, 4.62, 9.23], [10.2, 7.06, 5.78], [1.2, 7.8, 3.09], [2.82, 6.19, 1.17], [7.9, 5.75, 2.16], [2.63, 1.16, 1.61], [5.98, 7.23, 5.91], [8.44, 7.85, 3.84], [3.05, 7.26, 6.64], [3.39, 10.21, 3.44], [2.93, 2.65, 7.53], [5.12, 4.51, 2.66], [1.65, 4.92, 6.19], [5.32, 6.27, 0.67], [2.61, 5.28, 3.97], [9.72, 10.03, 6.58], [9.4, 3.52, 0.56], [6.41, 2.59, 0.67], [6.05, 9.39, 8.16], [1.58, 1.94, 9.89], [7.41, 1.19, 9.41], [10.09, 4.14, 3.66], [8.11, 2.21, 6.74], [0.72, 7.51, 10.26], [4.05, 9.43, 6.14], [9.54, 4.57, 7.4], [7.77, 9.01, 1.82], [5.0, 1.3, 5.9], [5.18, 9.99, 0.6], [3.93, 3.62, 10.22], [3.57, 8.05, 9.43], [9.01, 9.19, 9.33], [1.14, 0.24, 4.1], [7.7, 5.03, 5.17], [1.7, 9.82, 8.22], [8.24, 6.06, 9.69], [0.44, 2.27, 5.99], [7.59, 0.53, 4.44]]}}, "density": {"method": "The volume that VASP's r²SCAN+rVV10 gave after the learned potential's quench.", "known_error": "It was 4% from the measured density (root mean square) in 45 oxide glasses and dense films.", "g_per_cm3": 3.1}, "thermal_conductivity": {"method": "Calculated by the harmonic theory of Allen and Feldman, in r²SCAN+rVV10 without spin, by our plane-wave PAW DFT code. That relaxed the cell's atoms again at its volume, to 0.003 eV/Å, and found its force constants by perturbation theory, at 500 eV and Γ. They were interpolated to 4×4×4 wavevectors, with the long-ranged forces of the Born charges. A mode's diffusivity sums its couplings to the others by the heat flux, and we gave that sum's delta function a Gaussian's standard deviation of 1.8 meV, which is four spacings of the lower half of the modes. The modes have Bose–Einstein statistics, and the structure is frozen at every temperature. Anharmonicity, the long free paths of sound waves, any electrons' heat and a film's interfaces are left out.", "known_error": "It usually reads low, and it failed its check on films. For about 55 bulk oxide glasses at room temperature, it gave a median 0.8 of the measured value, and 0.65 to 1.1 for eight in ten. About a quarter of those were measured as diffusivities, which we multiplied by our own heat capacities. For 19 oxide and nitride films the median was 0.8 too, but that range was 0.5 to 1.6, and it predicted the changes between one laboratory's films no better than assuming none. In–Zn and In–Ga–Zn oxides read 0.45 to 0.75, and no oxide of Hf or Zr could be checked. Other temperatures are nearly unchecked, and the cold values can be much lower still, as Si₃N₄'s was at 100 K.", "cautions": ["Some of these results are doubtful; see the notes after them."], "at_300_k_w_per_m_k": 1.45, "along_x_y_and_z_at_300_k_w_per_m_k": [1.4, 1.48, 1.48], "by_temperature_w_per_m_k": {"100 K": 0.5, "150 K": 0.832, "200 K": 1.1, "250 K": 1.3, "300 K": 1.45, "400 K": 1.66, "500 K": 1.79, "600 K": 1.87}, "notes_on_the_results": {"cautions": ["In this cell, halving or doubling the Gaussian changes the value at 100 K by 20%."]}}, "dielectric_response": {"method": "Perturbation theory in r²SCAN+rVV10 by our DFT code, on a shifted 2×2×2 mesh, with the ions' part from the harmonic modes at Γ. One soft mode can dominate that part in a cell.", "known_error": "These weren't themselves checked against measurements. In 356 oxide cells both constants were a median 2% above those of a method in VASP, whose static constant erred by about 25% against measured oxides. That one was 1.6 to 1.8 times too high for five of nine films with much La or Zr, and only 0.4 to 0.6 of the four highest measured constants, those of Nb₂O₅, SrTa₂O₆, LaLuO₃ and a bismuth borate.", "electronic_dielectric_constant": 4.0, "static_dielectric_constant": 8.57, "mean_born_charges_e": {"N": -2.42, "O": -2.1, "Si": 3.32}}, "run_times": ["r²SCAN+rVV10 relaxation, perturbation theory with a field and Allen–Feldman sums in our DFT code (103 atoms): 344 s on 16 vCPUs (AMD EPYC)."]}